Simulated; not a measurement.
{"formula": "La6PdCu", "space_group": "I4/mmm", "property": "relaxed structure and formation energy", "method": {"name": "r²SCAN", "program": "dft", "known_error": "On alloys and other crystals with few anions or none in our tests, it missed measured formation enthalpies by 0.05 eV per atom and volumes by 1.5% on average. Its competing phases and elements may have used any of our builds. Put on one zero, their energies agreed within 0.13 meV per atom in nine of ten, but about one magnetic run in fifty ended in another state."}, "notes": ["A learned potential took the relaxation's first steps, and DFT finished it. No distortion of lower symmetry was looked for, except any that an order of spins or orbitals brings, so the crystal may be unstable against one.", "The hull is built from a list of measured and predicted phases of these elements, in the same method. Most of those were relaxed by a learned potential and then loosely by DFT, which in a few left the potential's cell as it was.", "In our tests the cohesive energies of 22 transition metals missed by 0.4 eV per atom on average, and a compound carries its elements' errors in proportion.", "The states at the Fermi level are averaged over about 0.1 eV.", "A label such as La1 counts that element's sites, in the structure's order.", "The formation energy is relative to double hcp La, fcc Pd (ferromagnetic in r²SCAN, unlike the real metal; the moments lower that metal by about 10 meV per Pd atom) and fcc Cu.", "Our list of phases has no other structure of this formula, so none was compared.", "r²SCAN can give a metal moments that are too large, or that the real one lacks, and can choose the wrong order."], "values": {"formation_energy_eV_per_atom": -0.225, "energy_above_hull_meV_per_atom": 41, "cohesive_energy_eV_per_atom": 4.17, "band_gap_eV": 0.0, "states_at_fermi_level_per_eV_per_atom": 1.04, "unenhanced_sommerfeld_coefficient_mJ_per_K2_per_mol_of_atoms": 2.45, "density_g_per_cm3": 6.67, "volume_Å3_per_atom": 31.24, "magnetic_order": "antiferromagnetic", "kind_of_order_is_decided_in_this_method": true, "net_moment_μB_per_formula_unit": 0.0, "dimensions_of_bonding": 3, "is_polar": false, "nearest_neighbours_Å": {"La–Cu": 3.18, "La–Pd": 3.18, "La–La": 3.51}, "neighbours": {"La1": "12 La (4 at 3.74, 4 at 3.76 and 4 at 3.80 Å) [cuboctahedron]", "La2": "2 Pd at 3.18 Å, 2 Cu at 3.18 Å and 9 La at 3.51 to 3.80 Å", "Pd": "8 La at 3.18 Å [cube]", "Cu": "8 La at 3.18 Å [cube]"}, "shortest_distances_of_other_pairs_Å": {"Pd–Cu": 3.74}, "energy_above_that_mixture_meV_per_atom": 41}, "structure": {"cell": {"a": 5.293, "c": 17.837}, "sites": [["La", "4e", 0, 0, 0.2514], ["La", "8g", 0, 0.5, 0.0985], ["Pd", "2a", 0, 0, 0], ["Cu", "2b", 0, 0, 0.5]], "relaxed_in": "r²SCAN", "before_relaxation": {"source": "a calculated one from the Alexandria database", "space_group": "I4/mmm", "cell": {"a": 5.257, "c": 17.805}, "sites": [["La", "4e", 0, 0, 0.2503], ["La", "8g", 0, 0.5, 0.0992], ["Pd", "2a", 0, 0, 0], ["Cu", "2b", 0, 0, 0.5]]}}, "run_times": {"relaxation_and_ground_state": ["The learned potential PET-MAD, first guess at the structure, which DFT may not use (8 atoms): 8 s on 4 vCPUs (AMD EPYC).", "r²SCAN single point, 10 runs: from 11 s (8 atoms, 128 k-points, light settings) to 79 s (8 atoms, 147 k-points, spin-polarised, light settings) on 4 vCPUs (AMD EPYC), summing to 6.5 min.", "r²SCAN single point (16 atoms, 196 k-points, spin-polarised): 30 s on 16 vCPUs (AMD EPYC).", "r²SCAN relaxation (8 atoms, 147 k-points, 7 steps): 27 s on 4 vCPUs (AMD EPYC).", "r²SCAN relaxation (16 atoms, 72 k-points, spin-polarised, 5 steps): 39 s on 16 vCPUs (AMD EPYC).", "r²SCAN single point with band energies (16 atoms, 196 k-points, bands at 78 k-points, spin-polarised): 75 s on 16 vCPUs (AMD EPYC).", "Together these used 67 vCPU-minutes."]}}